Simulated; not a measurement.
{"formula": "CaBiSc2O6", "space_group": "R3", "property": "refractive index and optical absorption", "method": {"name": "r²SCAN by independent particles, moved to HSE06's gap, without excitons, local fields, phonons or spin–orbit coupling", "program": "dft", "known_error": "We have no test on magnets, and in our tests on 54 other crystals with direct gaps over 1.2 eV, it missed the refractive index measured below the gap by 3% on average."}, "notes": ["The onsets share the error of HSE06's gap. We have no test on such magnets, and in our tests on 44 magnetic insulators of 3d metals HSE06 missed the measured gap by 0.7 eV on average.", "The remaining notes are on the crystal's structure and ground state.", "r²SCAN can choose the wrong magnetic order, or give one to a crystal that really has none."], "caution": "Some of these results are doubtful; see the notes after them.", "values": {"refractive_index_at_long_wavelengths": 2.3, "electronic_permittivity": 5.31, "refractive_index_at_589_nm": 2.49, "refractive_index_at_589_nm_by_polarisation": {"across c": 2.61, "along c": 2.23}, "birefringence_at_long_wavelengths": 0.09, "birefringence_at_589_nm": 0.372, "abbe_number": null, "onset_of_direct_absorption_at_1_per_μm_eV": 1.36, "onset_above_band_gap_eV": 0.07, "onset_of_direct_absorption_at_10_per_μm_eV": 1.37, "direct_absorption_at_589_nm_per_μm": 0, "efficiency_of_an_ideal_solar_cell_0.5_μm_thick_by_direct_absorption_percent": 11.5}, "structure": {"cell": {"a": 5.605, "c": 14.448}, "sites": [["Ca", "3a", 0, 0, 0], ["Bi", "3a", 0, 0, 0.4902], ["Sc", "3a", 0, 0, 0.2765], ["Sc", "3a", 0, 0, 0.7768], ["O", "9b", 0.017, 0.3915, 0.5414], ["O", "9b", 0.0265, 0.6162, 0.0457]], "relaxed_in": "r²SCAN", "starting_structure": "a calculated one from the Alexandria database"}, "ground_state": {"method": "r²SCAN", "program": "dft", "energy_above_hull_meV_per_atom": 76, "magnetic_order": "antiferromagnetic", "kind_of_order_is_decided_in_this_method": false}, "notes_on_the_results": {"notes": ["Every transition is moved up by 0.72 eV, which makes the least direct gap 1.36 eV, as in HSE06. The band gap in HSE06 is 1.29 eV, and without phonons nothing is absorbed between the two.", "The transition across r²SCAN's least direct gap is weak: its Kane energy 2|p|²/m is 0.01 eV, as a mean over polarisations (0.02 across c and 0.00 along c). No transition at that point up to 3.0 eV higher has a mean Kane energy of 1 eV. But absorption is strong just above that gap, so the transition across the least direct gap doesn't describe the edge.", "Up to 8 eV, the mean ε₂, smoothed by 0.1 eV, has peaks of 4.8 at 2.7 eV, 3.1 at 5.8 eV and 7.1 at 7.2 eV.", "The mean index rises by 0.8253 from 656 to 486 nm, for an Abbe number of 1.8, which doesn't count, since the crystal absorbs at or near those wavelengths.", "Sunlight (AM1.5G) offers 36.1 mA/cm² above the band gap of 1.29 eV, of which a film 500 nm thick on a mirror, with no reflection at its front, absorbs 12.9 by direct transitions. With only the radiative loss of a perfect absorber with that gap, a film's efficiency would be 11.5%. That is as uncertain as the absorption near the edge.", "The shift exceeds the gap that it corrects, so the strength of the absorption near the edge is uncertain. Where that absorption is strong, the index is uncertain too, even at long wavelengths. In a magnet one shift for all transitions is crude, and those within an ion's own shell, which colour many such crystals, are missing. If p, d or f levels of Bi form a band edge, spin–orbit coupling mixes them, which can brighten a weak or forbidden transition, though not one that parity forbids.", "The remaining notes are on the crystal's structure and ground state.", "The magnetic order is undecided, since the lowest states are too close to rank with confidence.", "The gap depends on the order: in r²SCAN and on the same k-points, another state, with a net moment of 1.0 μB per formula unit, has a gap that is 0.30 eV narrower.", "Where a spin is spread over several atoms, as here, the gap in r²SCAN was typically about half of HSE06's in our tests.", "By the formula's charges, its Bi has a partly filled s shell, so in the real crystal those ions may split into two valences, and have no moments. In our tests the lowest forms of BaBiO₃, SrBiO₃ and BiO₂ had two Bi sites and no moments."]}, "run_times": {"this_property": ["HSE06 single point with band energies (20 atoms, 32 k-points, bands at 4 k-points, spin-polarised): 89 s on 16 vCPUs (AMD EPYC).", "r²SCAN single point with independent-particle optics (20 atoms, 196 k-points, 171 bands, k·p interpolation between the k-points, spin-polarised): 71 s on 16 vCPUs (AMD EPYC).", "r²SCAN single point with independent-particle optics (20 atoms, 196 k-points, 1 k-point for the optics, 56 empty bands, spin-polarised): 59 s on 16 vCPUs (AMD EPYC).", "Together these used 58 vCPU-minutes."]}}